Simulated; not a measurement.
{"formula": "Ca2LaMn4AmO12", "space_group": "Pm", "property": "Bader charges", "method": {"name": "r²SCAN+U (U = 1.7 eV on Mn), with Bader's analysis of the density", "program": "our DFT code", "known_error": "In our tests on over 100 crystals, our DFT code's and VASP's mean charges of an element differed by 0.01 e in the median, and by about 0.3 e at most, in perchlorates, where our DFT code's match a calculation with all the electrons."}, "notes": ["A Bader charge is not an oxidation state: in a salt it's usually smaller, and in an alloy it also counts how the atoms share the space.", "Our own script averages the atoms' charges, and gives any maximum of the density on a bond between two like atoms of a non-metal or metalloid to those atoms.", "Electrons between the atoms, as in an electride, count as an atom's unless the density has a maximum there.", "The values leave out spin–orbit coupling.", "The remaining notes are on the crystal's structure and ground state.", "Nearly all the compounds of Am from which the hull is built are copies of like elements' compounds, so a missing competing phase is likelier than usual.", "A partly filled 5f shell has several states in r²SCAN, and a calculation can end in one that is up to 0.1 eV per atom above the lowest, with another gap and another ranking of the magnetic orders. In our tests against measurement, r²SCAN bound trivalent americium too weakly, by about 0.8 eV for each Am atom, and tetravalent by 0.4. So it can make americium divalent where it really isn't.", "The ground state's moments on americium are the spins alone, without the orbital moments that spin–orbit coupling brings. In trivalent americium, the usual kind, the orbital moment cancels the spin, so americium may really have no moment.", "r²SCAN puts the filled 5f levels of americium too high and the empty ones too low, which can close a gap, and then makes its magnetic order unreliable.", "r²SCAN+U can choose the wrong magnetic order, or give one to a crystal that really has none."], "caution": "The crystal's structure or ground state is in some doubt; see the notes after the results.", "structure": {"cell": {"a": 5.381, "b": 7.659, "c": 5.428, "beta": 90.59}, "sites": [["Ca", "1a", 0, 0, 0], ["Ca", "1b", 0.5008, 0.5, 0.4193], ["La", "1a", 0.5129, 0, 0.4908], ["Mn", "2c", 0.007, 0.2522, 0.4588], ["Mn", "2c", 0.5072, 0.2512, 0.9603], ["Am", "1b", 0.0096, 0.5, 0.9246], ["O", "1a", 0.0658, 0, 0.4442], ["O", "1a", 0.4383, 0, 0.9512], ["O", "1b", 0.5798, 0.5, 0.9768], ["O", "1b", 0.9375, 0.5, 0.4749], ["O", "2c", 0.2145, 0.288, 0.1655], ["O", "2c", 0.2968, 0.2899, 0.6701], ["O", "2c", 0.7176, 0.2194, 0.2487], ["O", "2c", 0.7999, 0.2187, 0.7538]], "relaxed_in": "r²SCAN+U (U = 1.7 eV on Mn)", "starting_structure": "a guess, made by putting other elements into another crystal's structure, with its cell estimated from like compounds, by learned potentials and a fit to DFT's volumes"}, "values": {"mean_charges_e": {"Ca": 1.61, "La": 2.15, "Mn": 1.89, "Am": 2.17, "O": -1.26}, "mean_basin_volumes_Å3": {"Ca": 11.4, "La": 16.8, "Mn": 7.0, "Am": 16.1, "O": 11.7}}, "ground_state": {"method": "r²SCAN+U", "program": "our DFT code", "energy_above_hull_meV_per_atom": 18, "magnetic_order": "ferromagnetic", "kind_of_order_is_decided_in_this_method": false}, "notes_on_the_results": {"notes": ["The remaining notes are on the crystal's structure and ground state.", "The magnetic order is undecided, since the lowest states are too close to rank with confidence.", "The crystal comes out as a metal with its U, which suits insulators: a U favours moments, and an order of charges or orbitals that would open a gap can be missed."]}, "run_times": {"this_property": ["Our DFT code, r²SCAN+U single point with Bader charges (20 atoms, 392 k-points, spin-polarised): 98 s on 16 vCPUs (AMD EPYC)."]}}